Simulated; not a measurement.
{"formula": "BaBiO3", "space_group": "Imma", "property": "relaxed structure and formation energy", "method": {"name": "r²SCAN", "program": "dft", "known_error": "On oxides and halides in our tests, it missed measured formation enthalpies by 0.07 eV per atom and volumes by 1% on average. Its competing phases and elements may have used any of our builds. Put on one zero, their energies agreed within 0.13 meV per atom in nine of ten, but about one magnetic run in fifty ended in another state."}, "notes": ["A learned potential took the relaxation's first steps, and DFT finished it. No distortion of lower symmetry was looked for, except any that an order of spins or orbitals brings, so the crystal may be unstable against one.", "The values with spin–orbit coupling rest on a further run, with no atom moved. All the others leave it out. In our tests on four compounds of Pb, formation energies lay 0.12 eV per atom below measured enthalpies on average without the coupling, and 0.03 below with it.", "The hull is built from a list of measured and predicted phases of these elements, in the same method. Most of those were relaxed by a learned potential and then loosely by DFT, which in a few left the potential's cell as it was.", "Without spin–orbit coupling, which lowers free atoms of Tl, Pb, Bi and Po, the cohesive energy is too high.", "The states at the Fermi level are averaged over about 0.1 eV.", "A label such as O1 counts that element's sites, in the structure's order.", "The formation energy is relative to bcc Ba, rhombohedral Bi and O₂ molecules."], "caution": "Some of these results are doubtful; see the notes after them.", "structure": {"cell": {"a": 6.153, "b": 8.701, "c": 6.191}, "sites": [["Ba", "4e", 0, 0.25, 0.4948], ["Bi", "4a", 0, 0, 0], ["O", "4e", 0, 0.25, 0.9322], ["O", "8g", 0.25, 0.0359, 0.25]], "relaxed_in": "r²SCAN", "before_relaxation": {"source": "a calculated one from the Open Quantum Materials Database", "space_group": "Pnma", "cell": {"a": 6.177, "b": 8.733, "c": 6.179}, "sites": [["Ba", "4c", 0.018, 0.25, 0.4956], ["Bi", "4a", 0, 0, 0], ["O", "4c", 0.4873, 0.25, 0.5627], ["O", "8d", 0.2232, 0.5326, 0.7231]]}}, "values": {"formation_energy_eV_per_atom": -1.982, "energy_above_hull_meV_per_atom": 13, "cohesive_energy_eV_per_atom": 4.55, "band_gap_eV": 0.0, "states_at_fermi_level_per_eV_per_atom": 0.18, "unenhanced_sommerfeld_coefficient_mJ_per_K2_per_mol_of_atoms": 0.41, "density_g_per_cm3": 7.9, "volume_Å3_per_atom": 16.57, "magnetic_order": "none", "formation_energy_with_spin_orbit_eV_per_atom": -1.885, "band_gap_with_spin_orbit_eV": 0.0, "states_at_fermi_level_with_spin_orbit_per_eV_per_atom": 0.18, "dimensions_of_bonding": 3, "is_polar": false, "nearest_neighbours_Å": {"Bi–O": 2.2, "Ba–O": 2.71}, "neighbours": {"Ba": "11 O at 2.71 to 3.32 Å [1 more O at 3.48 Å]", "Bi": "6 O (4 at 2.20 and 2 at 2.22 Å) [BiO₆ octahedron]", "O1": "2 Bi at 2.22 Å (158° apart) and 3 Ba (1 at 2.71 and 2 at 3.11 Å)", "O2": "2 Bi at 2.20 Å (164° apart) and 4 Ba (2 at 2.85 and 2 at 3.32 Å)"}, "shortest_distances_of_other_pairs_Å": {"Ba–Bi": 3.76}, "lowest_mixture_of_other_formulas": [{"formula": "Ba13Bi11O36", "space_group": "P-1", "share_of_atoms": 0.923, "formation_energy_eV_per_atom": -2.031, "structure_is_from": "the Materials Project"}, {"formula": "Bi2O3", "space_group": "P2_1/c", "share_of_atoms": 0.077, "formation_energy_eV_per_atom": -1.284, "structure_is_from": "the Materials Project"}], "energy_above_that_mixture_meV_per_atom": -8}, "measured": ["Measured at an unlisted temperature, in space group C2/m: a = 10.621 Å, b = 6.132 Å, c = 6.185 Å and β = 125.39° (Kennedy et al., Acta Crystallographica B, 2006; COD 2100570). The relaxed volume is 0.9% larger. The relaxed crystal is more symmetric than the measured one: its cell's shape differs by strains of up to 0.3%, and its atoms are displaced by up to 0.10 Å.", "The measured thermal conductivity of the lattice is about 1.6 W/(m K), at 300 K, by steady-state heat flow, on a single crystal, for the crystal whose published structure has space group C2/m (Henriques et al., Advanced Science, 2025).", "Measured on BaBiO3 (orthorhombic): density 7.88 g/cm³.", "Measured on BaBiO3 (C2/m): volume 16.42 Å³/atom (diffraction).", "Measured on BaBiO3 (C2/m): volume 16.35 Å³/atom (diffraction)."], "notes_on_the_results": {"notes": ["The crystal's relaxation began in space group Pnma with 20 atoms in the primitive cell, and ended within 0.03 Å of the higher symmetry of space group Imma.", "Through its 11 O, Ba shares faces with 4 Ba and 6 Bi, edges with 2 Ba and 2 Bi, and corners with 10 Ba. Through its 6 O, Bi shares faces with 6 Ba, edges with 2 Ba, and corners with 6 Bi (Bi–O–Bi 158 to 164°).", "The crystal lies 13 meV per atom above another structure of this formula, a measured one (COD 2100570) in space group C2/m. That structure has a formation energy of −1.995 eV per atom and 16.6 Å³ per atom, and is listed with 10 atoms in its primitive cell. On its own mesh of k-points, that structure's gap is 0.3 eV in r²SCAN (a full calculation, which looks between those k-points, may find it up to 1 eV narrower, or closed).", "No moments survive from a start with parallel spins.", "Its electrons could fill whole bands, but these overlap the next by at least 1.07 eV.", "By the formula's charges, its Bi has a partly filled s shell, so in the real crystal those ions may split into two valences and open a gap. In our tests BaBiO₃, SrBiO₃ and BiO₂ were metals with one Bi site, but had gaps in lower forms with two."]}, "run_times": {"relaxation_and_ground_state": ["The learned potential PET-MAD, first guess at the structure, which DFT may not use (20 atoms): 15 s on 4 vCPUs (AMD EPYC).", "r²SCAN single point, 6 runs: from 9 s (10 atoms, 5×5×5 k-mesh, light settings) to 26 s (20 atoms, 36 k-points, spin-polarised) on 4 vCPUs (AMD EPYC), summing to 93 s.", "r²SCAN single point (20 atoms, 72 k-points, spin-polarised, light settings): 8 s on 16 vCPUs (AMD EPYC).", "r²SCAN relaxation, 4 runs: from 11 s (10 atoms, 6×6×6 k-mesh, 5 steps) to 35 s (20 atoms, 120 k-points, 9 steps) on 16 vCPUs (AMD EPYC), summing to 87 s.", "r²SCAN single point with band energies (10 atoms, 300 k-points, bands at 225 k-points): 20 s on 16 vCPUs (AMD EPYC).", "r²SCAN single point with density of states (10 atoms, 5×5×5 k-mesh, 10×10×10 k-mesh for the density of states): 15 s on 16 vCPUs (AMD EPYC).", "r²SCAN+SOC single point with density of states (10 atoms, 5×5×5 k-mesh, 10×10×10 k-mesh for the density of states): 23 s on 16 vCPUs (AMD EPYC).", "Together these used 48 vCPU-minutes."]}}